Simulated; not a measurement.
{"formula": "NbMo14Al", "space_group": "Cmmm", "property": "relaxed structure and formation energy", "method": {"name": "r²SCAN", "program": "dft", "known_error": "On alloys and other crystals with few anions or none in our tests, it missed measured formation enthalpies by 0.05 eV per atom and volumes by 1.5% on average. Its competing phases and elements may have used any of our builds. Put on one zero, their energies agreed within 0.13 meV per atom in nine of ten, but about one magnetic run in fifty ended in another state."}, "notes": ["A learned potential took the relaxation's first steps, and DFT finished it. No distortion of lower symmetry was looked for, except any that an order of spins or orbitals brings, so the crystal may be unstable against one.", "The hull is built from a list of measured and predicted phases of these elements, in the same method. Most of those were relaxed by a learned potential and then loosely by DFT, which in a few left the potential's cell as it was.", "In our tests the cohesive energies of 22 transition metals missed by 0.4 eV per atom on average, and a compound carries its elements' errors in proportion.", "The states at the Fermi level are averaged over about 0.1 eV.", "A label such as Mo1 counts that element's sites, in the structure's order.", "The formation energy is relative to bcc Nb, bcc Mo and fcc Al.", "Our list of phases has no other structure of this formula, so none was compared."], "values": {"formation_energy_eV_per_atom": -0.034, "energy_above_hull_meV_per_atom": 55, "cohesive_energy_eV_per_atom": 5.59, "band_gap_eV": 0.0, "states_at_fermi_level_per_eV_per_atom": 0.63, "unenhanced_sommerfeld_coefficient_mJ_per_K2_per_mol_of_atoms": 1.47, "density_g_per_cm3": 9.68, "volume_Å3_per_atom": 15.7, "magnetic_order": "none", "dimensions_of_bonding": 3, "is_polar": false, "nearest_neighbours_Å": {"Mo–Mo": 2.69, "Mo–Al": 2.73, "Nb–Mo": 2.73}, "neighbours": {"Nb": "12 Mo (4 at 2.73, 4 at 2.77 and 4 at 3.17 Å) and 2 Al at 3.15 Å", "Mo1, Mo2 and Mo4": "14 Mo (8 at 2.69 to 2.75 and 6 at 3.12 to 3.20 Å)", "Mo3": "10 Mo (4 at 2.72, 2 at 3.15 and 4 at 3.19 Å), 2 Nb at 2.73 Å and 2 Al at 2.73 Å", "Mo5": "12 Mo (8 at 2.70 to 2.76 and 4 at 3.14 to 3.20 Å), 1 Al at 3.12 Å and 1 Nb at 3.17 Å", "Mo6": "12 Mo (6 at 2.69 to 2.76 and 6 at 3.12 to 3.19 Å), 1 Nb at 2.77 Å and 1 Al at 2.77 Å", "Al": "12 Mo (4 at 2.73, 4 at 2.77 and 4 at 3.12 Å) and 2 Nb at 3.15 Å"}, "lowest_mixture_of_other_formulas": [{"formula": "NbMo15", "space_group": "Pm-3m", "share_of_atoms": 0.5, "formation_energy_eV_per_atom": -0.026, "structure_is_by_analogy": true}, {"formula": "Mo3Al", "space_group": "Pm-3n", "share_of_atoms": 0.25, "formation_energy_eV_per_atom": -0.257, "structure_is_from": "the Materials Project"}, {"formula": "NbMo7", "space_group": "P4/mmm", "share_of_atoms": 0.25, "formation_energy_eV_per_atom": -0.048, "structure_is_from": "OQMD"}], "energy_above_that_mixture_meV_per_atom": 55}, "structure": {"cell": {"a": 6.301, "b": 8.931, "c": 8.925}, "sites": [["Nb", "2a", 0, 0, 0], ["Mo", "2c", 0.5, 0, 0.5], ["Mo", "2d", 0, 0, 0.5], ["Mo", "4e", 0.25, 0.25, 0], ["Mo", "4f", 0.25, 0.25, 0.5], ["Mo", "8n", 0, 0.2546, 0.2481], ["Mo", "8o", 0.2489, 0, 0.2554], ["Al", "2b", 0.5, 0, 0]], "relaxed_in": "r²SCAN", "before_relaxation": {"source": "a calculated one from the Alexandria database", "space_group": "Cmmm", "cell": {"a": 6.325, "b": 8.961, "c": 8.975}, "sites": [["Nb", "2a", 0, 0, 0], ["Mo", "2c", 0.5, 0, 0.5], ["Mo", "2d", 0, 0, 0.5], ["Mo", "4e", 0.25, 0.25, 0], ["Mo", "4f", 0.25, 0.25, 0.5], ["Mo", "8n", 0, 0.2542, 0.2482], ["Mo", "8o", 0.2488, 0, 0.2549], ["Al", "2b", 0.5, 0, 0]]}}, "notes_on_the_results": {"notes": ["No lower state came from starting with parallel or opposed spins."]}, "run_times": {"relaxation_and_ground_state": ["The learned potential PET-MAD, first guess at the structure, which DFT may not use (16 atoms): 14 s on 4 vCPUs (AMD EPYC).", "r²SCAN single point, 3 runs (16 atoms): from 15 s (144 k-points, light settings) to 29 s (48 k-points, spin-polarised) on 4 vCPUs (Intel Xeon), summing to 64 s.", "r²SCAN single point, 9 runs: from 13 s (16 atoms, 144 k-points, spin-polarised, light settings) to 1.7 min (32 atoms, 64 k-points, spin-polarised, light settings) on 16 vCPUs, summing to 5.1 min.", "r²SCAN relaxation, 2 runs (16 atoms): 33 s (144 k-points, 5 steps) and 62 s (864 k-points, 4 steps) on 16 vCPUs (Intel Xeon).", "r²SCAN single point with band energies (16 atoms, 245 k-points, bands at 154 k-points): 23 s on 16 vCPUs (Intel Xeon).", "Together these used 2.0 vCPU-hours."]}}